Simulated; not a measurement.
{"property": "adsorption energy", "adsorbate": "pyrrole", "adsorbate_name": "pyrrole", "adsorbate_formula": "C4H5N", "surface": "bare NiSi(010), in the setting Pnma, whose b is the shortest axis", "series": ["Adsorption of aromatic rings on bare NiSi(010), in the setting Pnma, whose b is the shortest axis, changing the ring", "Adsorption of pyrrole on bare silicides and aluminides, changing the compound"], "definition": "The energy of the slab with one adsorbate, less those of the relaxed clean slab and the free adsorbate, so that a negative one means binding. It has no zero-point, thermal or spin–orbit term.", "method": "Plane-wave PAW DFT, with a dipole correction and Gaussian smearing of 0.2 eV, extrapolated to none. r²SCAN+rVV10 relaxed the slabs at a cutoff of 570 eV with a shifted 2×2 mesh, and their energies are single points with a shifted 3×3 mesh. rev-vdW-DF2 and vdW-DF2 each relaxed the lowest structure and its references again, with no search of its own (so a looser form may be lower in it) and with the slab scaled to its own lattice, at 510 eV (570 for vdW-DF2). The free adsorbate is in a box, at Γ with 0.01 eV of smearing, relaxed from a conformer that the learned potential OrbMol chose. The DFT code's cutoffs are the middle of a smooth edge, and its single points have its search for lower electronic states. The slab's runs have no spin.", "slab": "The slab was cut from the bulk crystal, with 5 atomic layers. The lowest 2 are held at the bulk's places. Its cell has 40 Ni and 40 Si, and one adsorbate on one side, which is 0.89 per nm².", "search": "The learned potential PET-MAD with D3 and another learned potential proposed poses from 240 starts and 64 further moves. DFT took a few steps in 10 trials, and went on to relax 4. The search was for the whole molecule, and didn't look for its reactions, whose products may lie much lower. Starts were put in contact, so a barrier may lie between the gas and a structure here.", "known_errors": "This sort of face wasn't checked against measurements. On others r²SCAN+rVV10 mostly bound small adsorbates too strongly, with mean errors of 23% for atoms, radicals and CO on bare metals, 31% for other molecules there and 41% on bare conducting compounds. Against the RPA on its own structures, on Cu, Ru, Mo and TiN, r²SCAN+rVV10 bound molecules more strongly by 0.42 eV on average (44%, in 38 cases), and atoms and radicals by 0.45 eV (12%, in 17). rev-vdW-DF2 did so by 21% and 13%. In 70 random cases, two searches that were at least as thorough as this one differed by over 0.05 eV in five (by up to 1.2 eV, or about 50%), and in a sixth only one of them found a minimum with the molecule whole. So a lower structure is missed in a few per cent or more. In 25 cases, 1.3 to 2 times the area moved the energy by 0.02 eV on average (1%), and 0.19 at most. On ten metallic faces two more held layers moved CO's and O's energies by 0.06 eV on average (2%), and by 0.13 at most.", "notes": ["This five-layer slab takes a (1×2) distortion of up to 0.5 Å, which is calculated and not a measured one, and an adsorbate can change it.", "The energies here count from a higher, metastable form."], "adsorption_energy_eV": {"r²SCAN+rVV10": -1.84, "rev-vdW-DF2": -1.5, "vdW-DF2": -0.56}, "agreement": "The 3 functionals agree on the sign. They span 1.28 eV, or 70% of r²SCAN+rVV10's value.", "log10_of_the_desorption_rate_per_s": {"about": "Only an estimate, which takes the binding energy for the barrier. Its prefactor of 1e16 per second is assumed, and could be off by two or three powers of ten. Each 0.1 eV of error in the energy is about another, and r²SCAN+rVV10 mostly binds too strongly, so the true rate is probably higher, and may lie outside the range. A reaction may come first.", "150 °C": {"r²SCAN+rVV10": -6, "range_over_the_functionals": [-6, 9]}, "300 °C": {"r²SCAN+rVV10": 0, "range_over_the_functionals": [0, 11]}}, "in_r²SCAN+rVV10": {"geometry": {"about": "A bond here is a distance within 0.4 Å of the sum of two covalent radii, or 0.3 Å with H.", "binding": "2 of its C are each bonded to 1 Ni of the surface; 2 of its C are each bonded to 1 Si of the surface; its N is bonded to 1 Si of the surface.", "bonds_to_the_surface": {"adsorbate C (which had bonds to 1 C, 1 H and 1 N) to surface Ni": {"ang": [2.05], "bond_index_ICOBI": [0.28]}, "adsorbate C (which had bonds to 1 C, 1 H and 1 N) to surface Si": {"ang": [1.93], "bond_index_ICOBI": [0.78]}, "adsorbate C (which had bonds to 2 C and 1 H) to surface Si": {"ang": [2.02], "bond_index_ICOBI": [0.76]}, "adsorbate C (which had bonds to 2 C and 1 H) to surface Ni": {"ang": [2.17], "bond_index_ICOBI": [0.28]}, "adsorbate N (which had bonds to 2 C and 1 H) to surface Si": {"ang": [2.0], "bond_index_ICOBI": [0.5]}}, "height_of_its_lowest_C_over_the_outermost_Ni_and_Si_ang": 1.62, "its_most_changed_bonds_free_and_adsorbed_ang": {"C–C": [[1.374, 1.566], [1.418, 1.501], [1.375, 1.382]], "C–N": [[1.369, 1.54], [1.369, 1.48]], "C–H": [[1.078, 1.096], [1.077, 1.093], [1.078, 1.082], [1.077, 1.08]]}, "largest_move_in_the_slab_but_for_H_ang": {"Si": 0.36}, "shortest_distance_to_its_periodic_images_ang": 6.47}, "parts_of_the_energy_eV": {"straining_the_slab": 0.64, "straining_the_adsorbate": 3.8, "between_its_periodic_images_without_the_slab": 0.01, "joining_the_two_in_those_shapes": -6.29}, "rVV10's_term_within_the_whole_eV": -0.5, "bader_charges_e": {"net_on_the_adsorbate's_atoms": -1.47, "at_its_closest_bonds_before_and_after": {"adsorbate C (which had bonds to 1 C, 1 H and 1 N)": [0.39, 0.12], "adsorbate C (which had bonds to 2 C and 1 H)": [-0.02, -0.53], "surface Ni": [-0.53, -0.25], "adsorbate N (which had bonds to 2 C and 1 H)": [-1.3, -1.22]}}, "dipole_of_the_free_adsorbate_debye": 1.89, "work_function_clean_and_covered_eV": [4.81, 3.7], "d_band_centre_of_the_clean_site_from_the_fermi_level_eV": {"Ni": -1.97}, "other_relaxed_structures": [{"binding": "2 of its C are each bonded to 1 Si of the surface; 1 of its C is bonded to 1 Ni of the surface. Within the slab 4 Ni–Si bonds opened.", "closest_bonds": ["adsorbate C (which had bonds to 2 C and 1 H) to surface Si, 1.94 Å", "adsorbate C (which had bonds to 1 C, 1 H and 1 N) to surface Si, 1.96 Å"], "energy_from_the_same_zero_eV": -1.76}, {"binding": "2 of its C are each bonded to 1 Si of the surface; its N is bonded to 1 Ni of the surface. Within the slab 2 Ni–Si bonds opened.", "closest_bonds": ["adsorbate C (which had bonds to 1 C, 1 H and 1 N) to surface Si, 1.94 Å", "adsorbate C (which had bonds to 2 C and 1 H) to surface Si, 1.97 Å"], "energy_from_the_same_zero_eV": -1.64}], "structure": {"about": "In Å, from the slab's nearest atom, with z along the outward normal.", "cell_ang": [[10.179, 0.0, 0.0], [0.0, 11.095, 0.0], [0.0, 0.0, 28.0]], "adsorbate": ["C -0.99 2.12 1.69", "C -0.28 3.41 1.98", "C 1.10 3.26 2.06", "N 1.49 1.88 1.70", "C 0.18 1.08 1.59", "H -1.62 1.85 2.54", "H -0.79 4.25 2.42", "H 1.80 3.85 2.62", "H 2.10 1.45 2.40", "H 0.17 0.43 2.47"], "nearest_atoms_of_the_slab": ["Si 0.00 0.00 0.00", "Si 2.34 2.47 -0.02", "Si -2.24 2.47 0.14", "Ni 0.79 4.16 0.25", "Ni -1.65 4.79 -0.16", "Ni 3.41 4.54 -0.15", "Ni 0.96 1.52 -1.58", "Si 0.06 6.38 -0.06", "Si -0.56 3.22 -1.48", "Ni -1.54 0.94 -1.50", "Ni -1.68 -1.51 -0.07", "Ni 0.84 -2.24 -0.12", "Ni 3.51 0.92 -1.39"]}}, "as_the_other_functionals_relaxed_it": {"rev-vdW-DF2": {"lattice_longer_by_percent": 0.9, "bond_from_its_C_to_Ni_ang": 2.06, "clean_slab's_largest_move_from_r²SCAN+rVV10's_scaled_one_ang": 0.5}, "vdW-DF2": {"lattice_longer_by_percent": 4.0, "binding": "2 of its C are each bonded to 1 Si of the surface; its N is bonded to 1 Ni of the surface.", "bond_from_its_C_to_Si_ang": 1.97, "clean_slab's_largest_move_from_r²SCAN+rVV10's_scaled_one_ang": 0.5}}, "orbital_levels_from_the_vacuum_eV": {"about": "An empty level within 1.2 eV of the vacuum is left out.", "r²SCAN+rVV10": {"free_adsorbate": {"highest_filled": -5.29}}}, "runs_below": "They are those on the slab with its adsorbate, and any that ran out of memory. The references' had like inputs, and are left out with their warnings. The first steps were stopped after six on purpose, which the DFT code can call a failure.", "run_times": ["relaxations with a learned potential, and not DFT (90 atoms): 37 s on one shared H100.", "search for poses with the learned potential PET-MAD-S 1.6.0 and D3 (90 atoms): 1,041 s on 16 vCPUs (AMD EPYC).", "r²SCAN+rVV10 first steps from several poses in the DFT code, 3 runs (90 atoms): 430 to 1,945 s each on 8 vCPUs (AMD EPYC, Intel Xeon).", "r²SCAN+rVV10 relaxation, 3 runs (90 atoms): 116 to 424 s each on 8 vCPUs (AMD EPYC).", "run in the DFT code that needed more memory, 2 runs: 632 to 1,321 s each on 8 vCPUs (AMD EPYC, Intel Xeon).", "r²SCAN+rVV10 single point, 2 runs (90 atoms): 441 to 1,404 s each on 16 vCPUs (AMD EPYC, Intel Xeon).", "r²SCAN+rVV10 single point, 2 runs (90 atoms): 597 to 822 s each on 8 vCPUs (Intel Xeon).", "rev-vdW-DF2 relaxation (90 atoms): 1,091 s on 8 vCPUs (Intel Xeon).", "rev-vdW-DF2 single point (90 atoms): 287 s on 8 vCPUs (Intel Xeon).", "vdW-DF2 relaxation (90 atoms): 1,635 s on 8 vCPUs (Intel Xeon).", "vdW-DF2 single point (90 atoms): 114 s on 8 vCPUs (AMD EPYC)."]}